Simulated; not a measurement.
{"formula": "Sr3SnO", "space_group": "Pm-3m", "property": "point defect", "of": {"defect": "La on Sr's site"}, "method": {"name": "HSE06 supercell at one k-point, with the atoms held where r²SCAN+rVV10 left them after a search in PBEsol, and corrected for its size", "program": "VASP 6.6.1, with our DFT code for the band gap and the permittivities, and pydefect 0.10.1 for the correction", "known_error": "Twenty donors' levels were 0.13 eV from measured ones on average, but the eight deeper than 0.1 eV were 0.3 off and the worst 1.2; those tests had no host whose gap r²SCAN closes."}, "notes": ["A shallow level's depth isn't the hybrid's own, since the model takes its mass and permittivity from the study in r²SCAN.", "The values leave out spin–orbit coupling."], "caution": "Some of these results are doubtful; see the notes after them.", "values": {"host_band_gap_eV": 0.16, "stable_charges": [1, 0], "transition_levels": [{"charges": "+1/0", "above_valence_band_eV": 0.16, "below_conduction_band_eV": 0.0, "kind": "shallow donor"}]}, "structure": {"cell": {"a": 5.121}, "sites": [["Sr", "3c", 0, 0.5, 0.5], ["Sn", "1a", 0, 0, 0], ["O", "1b", 0.5, 0.5, 0.5]], "relaxed_in": "r²SCAN+rVV10", "starting_structure": "a calculated one from the Materials Project"}, "ground_state": {"method": "r²SCAN+rVV10", "program": "our DFT code", "energy_above_hull_meV_per_atom": 0, "magnetic_order": "none"}, "notes_on_the_results": {"notes": ["Charges from +1 to −1 were calculated, in a supercell of 50 atoms whose images lie 11.5 Å apart. There, at one mean-value k-point, away from Γ, VASP relaxed seven defect structures with PBEsol, and then, with r²SCAN+rVV10, the best at each charge that the defect held. A relaxation stops, often at its first step in the second functional, once it is predicted to gain under 4 meV more in the first or 8 meV in the second, and that gain is counted. One that runs out of steps may have up to 50 meV left. The size correction (after Kumagai and Oba) uses a static permittivity of 47, from our DFT code's perturbation theory with r²SCAN. That functional gives this crystal next to no gap, so the permittivity is a rough one, from a coarse k-mesh that avoids the points of high symmetry.", "VASP then ran HSE06 on two of the defect's structures and on the perfect cell, with the atoms held. Those are the states that were stable in r²SCAN or might become so, and the hybrid hasn't tested any other charge. The valence-band top is the perfect cell's highest level, moved by r²SCAN's step from its k-point to the true top, and the gap of 0.2 eV is HSE06's by our DFT code.", "As the Fermi level rises through the gap, the defect's charge goes from +1 to 0. (+1/0) is shallow: no deeper state of its electron was found, and a hydrogen-like model with a calculated band mass of 0.13 free-electron masses binds it by under 0.01 eV. No negative state was found to be stable in the gap.", "Counting from the valence-band top, the study from r²SCAN+rVV10's energies, in the same gap, has (+1/0) shallow, under 0.01 eV from the conduction-band bottom by a hydrogen-like model.", "At a charge of +1, it has 2 O at 2.43 Å and 4 Sn at 3.57 Å, where Sr had 2 O at 2.56 Å and 4 Sn at 3.62 Å.", "In HSE06 some of the charge is in a band at a charge of 0, so that state is left out.", "Where La has a partly filled d or f shell, its levels are less sure, since its structures and spins are r²SCAN's, and a hybrid too can misplace such a shell. At a charge of −1 the extra electrons spread widely from each of the search's usual starting structures that settled in PBEsol, whose conduction band lies too low. So three distorted starting structures were relaxed again at a k-point where that band lies 0.44 eV higher. None gave a settled structure with those electrons localised in the gap. A DX centre isn't ruled out.", "These further numbers aren't settled. A state at a charge of 0 isn't counted, since some of the charge is in a band. If it is counted, then by HSE06's own states, at +1 and 0, (+1/0) lies 0.47 eV inside the conduction band. The energy of so spread an electron depends on the cell. At its one k-point, the perfect crystal's lowest empty level lies 0.64 eV above the conduction-band bottom, and the electron gains up to 0.10 eV by exchange with itself.", "With so narrow a gap in r²SCAN the bands are far from parabolic, so the band mass is rough, and so is a shallow level's depth. Only the nearest neighbours are listed, so longer bonds may be left out.", "In r²SCAN+rVV10 the crystal's bands meet or nearly do, so its step to the valence-band top is rough.", "The remaining notes are on the crystal's structure and ground state.", "The ground state's bands, in r²SCAN+rVV10, touch or overlap only slightly, and that functional can close a real gap."]}, "run_times": {"this_property": ["Our DFT code, r²SCAN single point, 2 runs (5 atoms): 6 s (5×5×5 k-mesh) and 9 s (686 k-points) on 4 vCPUs (AMD EPYC).", "Our DFT code, r²SCAN single point with band energies, 4 runs (5 atoms): from 5 s (128 k-points, bands at 4 k-points) to 22 s (500 k-points, bands at 204 k-points) on 4 vCPUs (AMD EPYC), summing to 47 s.", "Our DFT code, HSE06 single point (5 atoms, 108 k-points): 8 s on 16 vCPUs (AMD EPYC).", "Our DFT code, HSE06 single point with band energies, 3 runs (5 atoms, 108 k-points, bands at 2 k-points): 16 to 23 s each on 16 vCPUs (AMD EPYC), summing to 59 s.", "Our DFT code, r²SCAN DFPT permittivity and Born charges with their ground state (5 atoms, 54 k-points): 31 s on 4 vCPUs (AMD EPYC).", "Our DFT code, r²SCAN DFPT Γ-point phonons with their ground state (5 atoms, 54 k-points): 1.8 min on 4 vCPUs (AMD EPYC).", "pydefect, finite-size charge corrections, 7 runs: 2 to 3 s each on 4 vCPUs (Intel Xeon), summing to 15 s.", "Its runs, timed or not, include those on the perfect crystal, and the semilocal search for the defect's structures."]}}